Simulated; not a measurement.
{"formula": "Ca4MgZnIn2", "space_group": "R-3m", "property": "electric field gradients and quadrupole couplings", "method": {"name": "r²SCAN", "program": "dft", "known_error": "In our tests on 74 crystals, 83 quadrupole couplings of various elements lay typically 10% from the measured ones, and within 25% four times in five, though small ones can be far off."}, "notes": ["The gradients are for atoms at rest. Vzz is the tensor's principal value of largest size. A coupling is the size of eQVzz/h, for the isotope's tabulated quadrupole moment Q (Stone, IAEA, INDC(NDS)-0833, 2021). A site's number counts its element's sites in the structure's order.", "Spin–orbit coupling is left out, which can move the gradients at and beside In. In our tests it moved some heavy elements' by next to nothing, and Bi's in Bi₂Se₃ by over half."], "caution": "Some of these results are doubtful; see the notes after them.", "structure": {"cell": {"a": 5.394, "c": 26.389}, "sites": [["Ca", "6c", 0, 0, 0.1295], ["Ca", "6c", 0, 0, 0.3804], ["Mg", "3a", 0, 0, 0], ["Zn", "3b", 0, 0, 0.5], ["In", "6c", 0, 0, 0.2552]], "relaxed_in": "r²SCAN", "starting_structure": "a calculated one from the Alexandria database"}, "values": {"sites": {"Ca1": {"Vzz_1e21_V_per_m2": -0.14, "asymmetry": 0.0, "isotope": "43Ca", "quadrupole_coupling_size_MHz": 0.14, "highest_NQR_line_MHz": 0.03}, "Ca2": {"Vzz_1e21_V_per_m2": 0.05, "asymmetry": 0.0, "isotope": "43Ca", "quadrupole_coupling_size_MHz": 0.047, "highest_NQR_line_MHz": 0.01}, "Mg": {"Vzz_1e21_V_per_m2": -0.13, "asymmetry": 0.0, "isotope": "25Mg", "quadrupole_coupling_size_MHz": 0.639, "highest_NQR_line_MHz": 0.192}, "Zn": {"Vzz_1e21_V_per_m2": 0.72, "asymmetry": 0.0, "isotope": "67Zn", "quadrupole_coupling_size_MHz": 2.11, "highest_NQR_line_MHz": 0.634}, "In": {"Vzz_1e21_V_per_m2": 0.67, "asymmetry": 0.0, "Vzz_axis": "along c (towards a neighbouring Ca)", "isotope": "115In", "quadrupole_coupling_size_MHz": 12.6, "highest_NQR_line_MHz": 2.1}}}, "ground_state": {"method": "r²SCAN", "program": "dft", "energy_above_hull_meV_per_atom": 5, "magnetic_order": "none"}, "notes_on_the_results": {"notes": ["By Löwdin's projections, In's p orbital along the axis of Vzz holds 1.02 electrons, and the two across it 1.03 each on average. These counts move charge from anions to cations, so they compare only between sites with like neighbours, and to about 0.03 electron. In our tests an imbalance of under 0.2 electron followed the gradient poorly.", "At Ca1, Ca2, Mg and Zn, a coarser mesh of k-points may change the gradient by up to a quarter, or by 0.04 × 10²¹ V/m² where it is small."]}, "run_times": {"this_property": ["r²SCAN single point with electric field gradients (8 atoms, 2,048 k-points): 15 s on 16 vCPUs (AMD EPYC).", "r²SCAN single point with electric field gradients (8 atoms, 864 k-points): 23 s on 4 vCPUs (AMD EPYC).", "r²SCAN single point (8 atoms, 500 k-points): 18 s on 4 vCPUs (AMD EPYC).", "Together these used 6.7 vCPU-minutes."]}}